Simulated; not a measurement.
{"molecule": "ZnEt(OSiMe3)", "what": "The cross section and rate for the ionisation of ethyl(trimethylsiloxo)zinc by electrons, with its polarisability, in the gas", "formula": "C5H14OSiZn", "ligands": {"Et": "ethyl", "OSiMe3": "trimethylsiloxo"}, "about": "Each species is calculated as one molecule in vacuum, in its lowest form found. Molecules are chosen to fill series, and some have never been made.", "series": ["The ions of Zn(OSiMe3)X, in the gas", "The ions of ZnEtX, in the gas", "The ions of ZnEt₂₋ₙ(OSiMe3)ₙ, in the gas"], "method": {"structure": "The lowest form found of the neutral, a singlet, from starts that the learned potential OrbMol-v2 proposed. It was relaxed in ωB97X-D3(BJ), in PySCF.", "cross_section": "The binary-encounter-Bethe (BEB) model of Kim and Rudd (Phys. Rev. A 50, 3954), a formula with no fitted constant, on the binding and kinetic energies of Hartree–Fock orbitals from PySCF 2.15.1. Those are in def2-TZVP. The level with the largest share (93%) of the orbital that ωB97X-D3(BJ)'s ion lacks is moved to ωB97M-V's vertical ionisation energy, as is any that lies above that, and the others keep Hartree–Fock's energies, which are often too deep. The rates depend strongly on those levels, so they're rougher than the peak. It's the total over all the ions that a collision gives, but leaves out excitation followed by autoionisation. Orbitals of like energies are listed together. Atoms beyond Ne have that basis uncontracted, and SBKJC core potentials, after Huo and Kim (Chem. Phys. Lett. 319, 576). Ionisation from those cores is left out.", "on_G₀W₀'s_levels": "The same sum, on ωB97X-D3(BJ)'s orbitals in that basis, with their binding energies from PySCF's G₀W₀ (density-fitted, by analytic continuation), and with no level moved. Each estimates a band of the photoelectron spectrum, without spin–orbit coupling, though beyond about 20 eV a real band often breaks up into satellites. Levels that DFT puts deeper than 40 eV only keep DFT's energies, and are marked so. A level's make-up is Löwdin's, in the free atoms' orbitals.", "dipole_and_polarisability": "ωB97M-V without its VV10 term, in PySCF, with all electrons in x2c-TZVPPall and diffuse functions. The polarisability is the electronic part alone, from the dipole in small static fields."}, "checks_against_measurements": ["On 13 measured peak cross sections of main-group molecules (etchants, CO2 and halides of Si, Ga, Ge and Sn), BEB on Hartree–Fock's levels is off by a mean of 1.54 Å² (20.6%), and it misses the limits that were set beforehand (20% in values, 50% in their differences, and 85% of those with the right sign). Its mean signed error is -9.8%, and its largest is 3.71 Å². Its differences between related molecules are 38% off, and 10 of the 11 that are clearly not zero have the right sign. On those 13, BEB on G₀W₀'s levels is off by 22.7%, and misses the limits too. On 7 more (alcohols, oxides of nitrogen and C2H2), which are too few to judge, the two are off by 12.5% and 20.6%, or 16.1% and 19.5% with a rough value for SiMe4.", "The rates, and the cross sections away from the peak, aren't checked.", "On 240 measured photoelectron bands up to 20 eV, of 50 small closed-shell molecules with no metal (matched in order), G₀W₀ is off by a mean of 0.24 eV (1.6%) and at most 1.0 eV, which passes the limit of 3% that was set beforehand. On 58 measured first bands of closed shells, many with heavy atoms, G₀W₀ is off by a mean of 0.15 eV (1.3%) and at most 0.5 eV, which passes the limit of 3% that was set beforehand. Radicals' aren't checked.", "On 16 measured polarisabilities (of hydrides, halides, three metallocenes and OsO4), ωB97M-V is off by a mean of 0.31 Å³ (3.6%), which passes the limit of 6% that was set beforehand, as do its trends. It had no case like this one, so this counts as unchecked."], "vertical_ionisation_energy_eV": {"ωB97M-V": 9.53, "PBE0-D3(BJ)": 9.14, "r²SCAN-D4": 8.84, "B2GP-PLYP-D3(BJ)": 9.73}, "Hartree–Fock_orbitals_[binding_eV,kinetic_eV,electrons]": [[10.4, 32.9, 2], [10.9, 38.7, 2, "moved to the ionisation energy"], [11.1, 36.3, 2], [13.0, 48.8, 4], [13.2, 29.9, 2], [13.7, 40.5, 2], [13.8, 36.3, 2], [14.1, 26.5, 2], [14.6, 27.8, 4], [15.1, 28.8, 4], [15.2, 25.2, 2], [15.5, 27.2, 2], [16.1, 26.3, 2], [17.0, 52.9, 2], [21.1, 215.9, 2], [21.7, 296.5, 8], [22.7, 82.3, 2], [24.8, 32.9, 4], [25.9, 30.5, 2], [27.4, 35.9, 2], [34.1, 73.1, 2], [106.1, 151.2, 6], [158.4, 79.2, 2], [304.7, 435.9, 10], [557.9, 794.5, 2]], "BEB_cross_section_Å²": {"10 eV": 0.06, "12 eV": 0.607, "15 eV": 2.2, "20 eV": 6.97, "30 eV": 13.8, "50 eV": 19.7, "70 eV": 21.1, "100 eV": 20.8, "200 eV": 16.9, "500 eV": 10.2, "1000 eV": 6.31}, "its_peak": {"eV": 78, "Å²": 21.2}, "BEB_rate_coefficient_for_Maxwellian_electrons_m³_per_s": {"kT = 2 eV": {"value": 3.8e-16, "with_the_methods'_highest_and_lowest_ionisation_energies": [3.7e-16, 4.6e-16]}, "kT = 3 eV": {"value": 3.4e-15, "with_the_methods'_highest_and_lowest_ionisation_energies": [3.3e-15, 3.8e-15]}, "kT = 5 eV": {"value": 2.4e-14, "with_the_methods'_highest_and_lowest_ionisation_energies": [2.4e-14, 2.6e-14]}, "kT = 10 eV": {"value": 1.4e-13, "with_the_methods'_highest_and_lowest_ionisation_energies": [1.4e-13, 1.4e-13]}}, "on_G₀W₀'s_levels": {"G₀W₀_levels_[binding_eV,kinetic_eV,electrons,make-up]": [[9.9, 43.7, 4, "51% C 2p, 30% O 2p"], [10.4, 36.0, 2, "59% C 2p"], [11.7, 52.0, 4, "48% O 2p, 27% C 2p"], [12.6, 30.4, 2, "50% C 2p, 45% H 1s"], [12.7, 55.0, 2, "34% C 2p, 33% O 2p"], [13.0, 37.3, 2, "73% C 2p"], [13.4, 27.2, 2, "58% C 2p, 40% H 1s"], [13.7, 29.1, 4, "56% C 2p, 34% H 1s"], [14.2, 27.4, 4, "55% C 2p, 32% H 1s"], [14.3, 42.6, 2, "51% C 2p, 29% H 1s"], [14.6, 32.4, 2, "63% C 2p, 27% H 1s"], [15.2, 38.1, 2, "61% C 2p, 30% H 1s"], [15.3, 83.0, 2, "37% C 2p"], [17.1, 291.2, 8, "96% Zn 3d"], [17.4, 193.3, 2, "61% Zn 3d, 21% O 2p"], [20.2, 42.9, 2, "38% C 2s, 35% H 1s"], [21.8, 33.7, 4, "52% C 2s, 37% H 1s"], [22.7, 30.9, 2, "49% C 2s, 33% H 1s"], [24.0, 36.0, 2, "61% C 2s, 30% H 1s"], [28.6, 73.2, 2, "77% O 2s"], [90.5, 150.5, 6, "100% Zn 3p", "DFT's"], [137.8, 78.8, 2, "99% Zn 3s", "DFT's"], [278.9, 435.5, 10, "99% C 1s", "DFT's"], [521.7, 793.9, 2, "100% O 1s", "DFT's"]], "BEB_cross_section_Å²": {"10 eV": 0.0131, "12 eV": 0.694, "15 eV": 2.95, "20 eV": 8.19, "30 eV": 15.7, "50 eV": 21.9, "70 eV": 23.3, "100 eV": 22.9, "200 eV": 18.6, "500 eV": 11.3, "1000 eV": 7.01}, "its_peak": {"eV": 76, "Å²": 23.4}, "BEB_rate_coefficient_for_Maxwellian_electrons_m³_per_s": {"kT = 2 eV": 4.6e-16, "kT = 3 eV": 4.1e-15, "kT = 5 eV": 2.9e-14, "kT = 10 eV": 1.6e-13}, "agreement": "Its first level, at 9.93 eV, is 4% above ωB97M-V's vertical ionisation energy. Its peak is 10% above that on Hartree–Fock's levels, and its rate at kT = 3 eV is 21% above theirs."}, "in_ωB97M-V": {"dipole_moment_D": 1.63, "mean_polarisability_Å³": 17.1}, "atoms_in_ωB97X-D3(BJ)_Å": "Zn 0.000 0.000 0.000; C 0.612 0.691 -2.773; C 0.605 -0.476 -1.774; H 1.265 1.514 -2.440; H 0.971 0.375 -3.767; H -0.395 1.118 -2.915; H 1.618 -0.907 -1.685; H -0.035 -1.294 -2.149; C -0.111 3.221 1.183; Si -0.634 1.867 2.379; C -2.384 2.196 2.952; C 0.516 1.879 3.855; O -0.561 0.416 1.630; H 0.924 3.067 0.833; H -0.770 3.248 0.298; H -0.153 4.216 1.654; H -2.458 3.161 3.479; H -3.082 2.219 2.100; H -2.721 1.406 3.642; H 0.243 1.084 4.567; H 0.473 2.843 4.389; H 1.560 1.709 3.545", "run_times": ["ωB97X-D3(BJ) relaxations of a neutral species, with its vibrations, and its single points in four functionals and with spin–orbit coupling, and its ions at that structure, its Hartree–Fock orbitals and its dipole in small fields, in PySCF (22 atoms): 1,881 s on 8 vCPUs (AMD EPYC).", "ωB97X-D3(BJ) single points of a neutral and its cation, with the neutral's Hartree–Fock orbitals and G0W0 levels, in PySCF (22 atoms): 232 s on 8 vCPUs (Intel Xeon)."]}